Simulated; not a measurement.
{"formula": "Sr2MgH6", "space_group": "P-3m1", "property": "point defect", "of": {"defect": "Al on Mg's site"}, "method": {"name": "r²SCAN supercell at one k-point, searched from several starting structures in PBEsol, corrected for its size, and set against HSE06's band edges", "program": "VASP 6.6.1, with our DFT code for the band edges and the permittivity, and pydefect 0.10.1 for the correction"}, "notes": ["Charges from +1 to −1 were calculated, in a supercell of 54 atoms whose images lie 9.5 Å apart. There, at one mean-value k-point, away from Γ, VASP relaxed eleven defect structures with PBEsol, and then, with r²SCAN, the best at each charge that the defect held. A relaxation stops, often at its first step in the second functional, once it is predicted to gain under 4 meV more in the first or 8 meV in the second, and that gain is counted. One that runs out of steps may have up to 50 meV left. The size correction (after Kumagai and Oba) uses a static permittivity of 11.9 to 17.2 by axis.", "The remaining notes are on the crystal's structure and ground state.", "The gap in r²SCAN is typically 20 to 30% too narrow, by our tests."], "caution": "Some of these results are doubtful; see the notes after them.", "structure": {"cell": {"a": 5.471, "c": 4.187}, "sites": [["Sr", "2d", "1/3", "2/3", 0.2636], ["Mg", "1a", 0, 0, 0], ["H", "6i", 0.1767, 0.8233, 0.7652]], "relaxed_in": "r²SCAN", "starting_structure": "a calculated one from the Materials Project"}, "values": {"host_band_gap_eV": 3.72, "stable_charges": [1, 0], "transition_levels": [{"charges": "+1/0", "above_valence_band_eV": 3.7, "below_conduction_band_eV": 0.02, "kind": "shallow donor"}], "formation_energy_with_fermi_level_at_valence_band_top_eV": {"+1": -1.88, "0": 1.81, "-1": 5.58}, "formation_energy_with_fermi_level_in_mid_gap_eV": -0.02, "growth_for_these_energies": {"chemical_potentials_from_elements_at_0_K_eV": {"Al": -0.06, "Mg": 0.0}, "in_equilibrium_with": ["elemental Mg", "solid SrH₂ from the Materials Project", "solid SrMgH₄ from the Materials Project", "solid SrAl₄ from the Materials Project"]}}, "ground_state": {"method": "r²SCAN", "program": "our DFT code", "energy_above_hull_meV_per_atom": 5, "magnetic_order": "none"}, "notes_on_the_results": {"notes": ["Aligned by the mean electrostatic potential, HSE06's valence-band top lies 0.38 eV below r²SCAN's, and its conduction-band bottom 0.06 eV above r²SCAN's, whose gap is 3.28 eV with the supercell's settings. Unless it is said below, a deep level stays put while those edges move, so its depth changes by that edge's shift.", "The level (+1/0) is shallow: no deeper state of its electron was found by a search that began in PBEsol, and a hydrogen-like model with a calculated band mass of 0.43 free-electron masses binds it by roughly 0.025 eV. No negative state was found to be stable in the gap (though the crossing (+1/−1) lies only 0.01 eV inside the conduction band).", "At a charge of +1, it has 6 H at 1.76 Å, where Mg had 6 H at 1.94 Å.", "At a charge of −1 it or the atoms near it can rearrange, but the best such structure that was found misses being stable by 0.05 eV where it comes nearest: it has 5 H at 1.78 to 2.08 Å, where Mg had 6 H at 1.94 Å (of which 1 H is now 2.35 Å away).", "By these energies the crystal can't form from H₂ at 1000 K and 1 bar (−0.71 eV for H), so, of the growths that its competing phases allow, the one that needs the least of that gas is taken, whether or not it is the best. These energies put the crystal 5 meV per atom above its competing phases of other formulas, which is within the functional's error, so it is taken as level with them, which narrows the chemical potentials' range or fixes them.", "With the Fermi level less than 1.88 eV above the valence-band top its energy is below zero, so it would form until it had pushed the Fermi level back.", "Only the nearest neighbours are listed, so longer bonds may be left out. HSE06 often makes so wide a gap too narrow, by a few tenths of an eV or, in the widest, by over 2 eV, so levels may lie further from one edge or both than is given, and one just inside the true gap may be missed. The edges' error also passes into the formation energies of charged states, and of those with a shallow or localised carrier."], "on_the_method": {"known_error": "Twenty donors' levels were 0.15 eV from measured ones on average, but the seven deeper than 0.1 eV were 0.4 off and the worst 1.4; formation energies were 0.5 eV off for Schottky and Frenkel pairs, nearly all in halides, and a like calculation of neutral oxygen vacancies was 0.8 eV off."}}, "run_times": {"this_property": ["Our DFT code, r²SCAN single point (9 atoms, 150 k-points): 7 s on 4 vCPUs (Intel Xeon).", "Our DFT code, HSE06 single point with band energies (9 atoms, 60 k-points, bands at 2 k-points): 7 s on 16 vCPUs (Intel Xeon).", "Our DFT code, r²SCAN single point with band energies (9 atoms, 189 k-points, bands at 4 k-points): 6 s on 4 vCPUs (Intel Xeon).", "Our DFT code, r²SCAN DFPT Γ-point phonons, permittivity and Born charges with their ground state (9 atoms, 150 k-points, further k-points of its own for the field's response): 10 s on 16 vCPUs (AMD EPYC).", "pydefect, finite-size charge corrections, 10 runs: 2 to 3 s each on 4 vCPUs (AMD EPYC), summing to 23 s.", "Its runs, timed or not, include those on the perfect crystal, and any on an element, but not those behind its hull of competing phases."]}}